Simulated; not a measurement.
{"material": "amorphous In₀.₈Nb₀.₂O₁.₇ on Si", "family": "amorphous insulators on silicon, germanium and other cubic channels", "design": {"channel": "Si", "host": "In", "guest": "Nb", "share": 0.2, "nitrogen": 0}, "what": "one periodic stack of amorphous In₀.₈Nb₀.₂O₁.₇ and Si(001), with two interfaces", "formula": "In37Nb9O94Si88", "method": "A stack is periodic, with two abrupt interfaces on Si(001), and has no native oxide, interlayer, hydrogen or fixed charge. The insulator has just enough extra anions to take the electrons of the faces' cut bonds. The insulator was melted and quenched between the faces by the learned potential PET-MAD, with every mass set to 25 u, under restraints that keep the channel whole, its back bonds free of anions, the anions apart and the film unpolarised. Then r²SCAN relaxed it for up to about eight steps at one k-point, with the channel's inner planes held, and lined up the two sides by the potentials at their atoms. The insulator's edges are medians over 6 cells of the glass alone, which PET-MAD quenched and r²SCAN relaxed. They are from PBE0 with 1/ε∞ of exact exchange, in one snapshot of PET-MAD's zero-point and 300 K vibrations. The channel's edges are HSE06's at r²SCAN's lattice, with the valence edge raised as spin–orbit coupling raises r²SCAN's. The code is our DFT code, but for the channel's lattice and spin–orbit shift and the glass's ε∞, which are VASP's.", "check_against_measurements": {"summary": "This method failed its check, against internal photoemission from one group on 12 channels and photoemission from seven groups on silicon. Between channels, a change in the insulator's conduction edge over the channel's valence edge was 0.68 eV off (root mean square), where 0.5 was allowed and predicting no change gives 0.70. A change of insulator was 0.69 eV off for electrons, against 0.64, and 0.87 for holes, against 0.92. Without silica, both were about twice as far off as predicting no change. Against internal photoemission, the conduction edges of insulators other than silica lay 0.5 eV too low on silicon, on average, and 0.5 eV too high on germanium. Barriers for holes were 0.7 eV too high on average, and Al₂O₃'s and HfO₂'s on silicon 0.9 to 2.3 eV too high. Nine of the alloy channels weren't compared, SiGe among them. The channel's gap, which the barrier for electrons subtracts, is unchecked, as are the density, the permittivity and the bonds.", "properties": {}}, "caveats": ["The potential feels no long-range field, and it sets where the ions near the interface end up, and so the interface's dipole. Melting eight pairs again in r²SCAN moved their mean barriers by up to 0.7 eV, and the standard errors leave that out.", "A stack has a gap if r²SCAN gives it over 0.3 eV at its one k-point. The others are averaged in, and the mean is unsound if they are the majority.", "By our own rule, a cell is partly crystallised if its cations' strongest Bragg peak is over half a perfect crystal's. Glassy ones have 0.15 to 0.4 of it, and some lie between.", "The hybrid's gaps of these glasses can miss those of real films by about 2 eV either way. Silica's is 9.9 eV against a measured 8.9 (Afanas'ev and Stesmans, 2000)."], "this_stack": {"electron_barrier_ev": null, "hole_barrier_ev": null, "r2scan_gap_at_one_k_point_ev": 0.262}, "mean_of_all_stacks": {"electron_barrier_ev": null, "hole_barrier_ev": null, "percent_with_a_gap": 20.0}, "partly_crystallised": false, "strongest_bragg_peak_of_the_cations": 0.264, "mean_atom_of_the_channel_faces": {"bonds_to_insulator_anions": 2.188, "bonds_to_insulator_cations": 0.0, "bonds_along_the_face": 0.0, "share_with_under_four_bonds": 0.0}, "largest_force_left_ev_angstrom": 0.688, "quench_ps": 14.1, "structure_from_learned_potential": {"lattice_angstrom": [[10.88, 0.0, 0.0], [0.0, 10.88, 0.0], [0.0, 0.0, 31.963]], "sites_fractional": [["Si", 0.0333, 0.0089, 0.4262], ["Si", 0.2227, 0.231, 0.4248], ["Si", 0.9733, 0.4786, 0.4196], ["Si", 0.2814, 0.7692, 0.4284], ["Si", 0.4736, 0.9893, 0.4436], ["Si", 0.7653, 0.2754, 0.4304], ["Si", 0.5294, 0.521, 0.4335], ["Si", 0.729, 0.7339, 0.4208], ["Si", 0.1179, 0.3674, 0.3801], ["Si", 0.3807, 0.1194, 0.3877], ["Si", 0.1379, 0.872, 0.3821], ["Si", 0.3791, 0.617, 0.3874], ["Si", 0.6232, 0.3757, 0.3858], ["Si", 0.8722, 0.1191, 0.3887], ["Si", 0.6149, 0.8779, 0.3825], ["Si", 0.8681, 0.6224, 0.3782], ["Si", 0.9916, 0.2415, 0.3404], ["Si", 0.2566, 0.0028, 0.3407], ["Si", 0.0025, 0.7507, 0.3405], ["Si", 0.2497, 0.4988, 0.3422], ["Si", 0.4995, 0.2482, 0.3431], ["Si", 0.7483, 0.9989, 0.3425], ["Si", 0.4962, 0.7462, 0.3413], ["Si", 0.743, 0.4949, 0.339], ["Si", 0.125, 0.125, 0.2978], ["Si", 0.375, 0.375, 0.2978], ["Si", 0.125, 0.625, 0.2978], ["Si", 0.375, 0.875, 0.2978], ["Si", 0.625, 0.125, 0.2978], ["Si", 0.875, 0.375, 0.2978], ["Si", 0.625, 0.625, 0.2978], ["Si", 0.875, 0.875, 0.2978], ["Si", 0.0, 0.0, 0.2553], ["Si", 0.25, 0.25, 0.2553], ["Si", 0.0, 0.5, 0.2553], ["Si", 0.25, 0.75, 0.2553], ["Si", 0.5, 0.0, 0.2553], ["Si", 0.75, 0.25, 0.2553], ["Si", 0.5, 0.5, 0.2553], ["Si", 0.75, 0.75, 0.2553], ["Si", 0.125, 0.375, 0.2127], ["Si", 0.375, 0.125, 0.2127], ["Si", 0.125, 0.875, 0.2127], ["Si", 0.375, 0.625, 0.2127], ["Si", 0.625, 0.375, 0.2127], ["Si", 0.875, 0.125, 0.2127], ["Si", 0.625, 0.875, 0.2127], ["Si", 0.875, 0.625, 0.2127], ["Si", 0.0, 0.25, 0.1702], ["Si", 0.25, 0.0, 0.1702], ["Si", 0.0, 0.75, 0.1702], ["Si", 0.25, 0.5, 0.1702], ["Si", 0.5, 0.25, 0.1702], ["Si", 0.75, 0.0, 0.1702], ["Si", 0.5, 0.75, 0.1702], ["Si", 0.75, 0.5, 0.1702], ["Si", 0.125, 0.125, 0.1276], ["Si", 0.375, 0.375, 0.1276], ["Si", 0.125, 0.625, 0.1276], ["Si", 0.375, 0.875, 0.1276], ["Si", 0.625, 0.125, 0.1276], ["Si", 0.875, 0.375, 0.1276], ["Si", 0.625, 0.625, 0.1276], ["Si", 0.875, 0.875, 0.1276], ["Si", 0.9961, 0.0011, 0.0822], ["Si", 0.2498, 0.2497, 0.0849], ["Si", 0.9998, 0.5022, 0.0825], ["Si", 0.2484, 0.7519, 0.0831], ["Si", 0.4971, 0.0041, 0.0836], ["Si", 0.7474, 0.2557, 0.0843], ["Si", 0.4986, 0.5028, 0.0868], ["Si", 0.7547, 0.7466, 0.0843], ["Si", 0.1315, 0.3761, 0.0411], ["Si", 0.3745, 0.1324, 0.0395], ["Si", 0.1243, 0.8769, 0.0388], ["Si", 0.3771, 0.6222, 0.0425], ["Si", 0.6232, 0.3869, 0.0429], ["Si", 0.8782, 0.1471, 0.0385], ["Si", 0.6215, 0.8713, 0.0439], ["Si", 0.886, 0.635, 0.0379], ["Si", 0.0304, 0.2381, 0.9962], ["Si", 0.2329, 0.0251, 0.9959], ["Si", 0.9839, 0.7914, 0.9841], ["Si", 0.2635, 0.4917, 0.9988], ["Si", 0.4759, 0.2888, 0.0005], ["Si", 0.7341, 0.9654, 0.9918], ["Si", 0.5213, 0.7238, 0.0002], ["Si", 0.7356, 0.5253, 0.9994], ["O", 0.6196, 0.667, 0.763], ["In", 0.925, 0.7146, 0.7191], ["O", 0.1008, 0.4481, 0.7402], ["O", 0.3829, 0.3112, 0.8576], ["In", 0.0317, 0.4958, 0.572], ["In", 0.0454, 0.3076, 0.8858], ["In", 0.5624, 0.1664, 0.5122], ["O", 0.2966, 0.7933, 0.7716], ["O", 0.6932, 0.5092, 0.8285], ["In", 0.7779, 0.9619, 0.4927], ["O", 0.9668, 0.2797, 0.9513], ["In", 0.8195, 0.8493, 0.9103], ["O", 0.2524, 0.4915, 0.6598], ["O", 0.5959, 0.6088, 0.6546], ["O", 0.0958, 0.3471, 0.8177], ["O", 0.2089, 0.7356, 0.4716], ["In", 0.8431, 0.258, 0.5352], ["O", 0.6887, 0.1399, 0.8109], ["O", 0.951, 0.9894, 0.8955], ["In", 0.2318, 0.7696, 0.8322], ["Nb", 0.5912, 0.7162, 0.7057], ["In", 0.2168, 0.7347, 0.65], ["O", 0.9383, 0.7018, 0.9435], ["O", 0.398, 0.8059, 0.5495], ["O", 0.939, 0.5054, 0.8753], ["In", 0.9354, 0.7521, 0.5866], ["In", 0.4199, 0.2565, 0.7508], ["In", 0.52, 0.4361, 0.5426], ["O", 0.4847, 0.0857, 0.8819], ["O", 0.7801, 0.11, 0.9967], ["O", 0.6948, 0.0952, 0.6352], ["O", 0.9548, 0.2523, 0.7074], ["Nb", 0.59, 0.0214, 0.8365], ["Nb", 0.0644, 0.2751, 0.7602], ["In", 0.8823, 0.0652, 0.8374], ["O", 0.0314, 0.5601, 0.4558], ["O", 0.8928, 0.6617, 0.7803], ["O", 0.6614, 0.9517, 0.9478], ["O", 0.613, 0.3474, 0.7622], ["In", 0.0263, 0.0247, 0.5399], ["O", 0.178, 0.4436, 0.8937], ["O", 0.1687, 0.1574, 0.6535], ["O", 0.2185, 0.2225, 0.7527], ["O", 0.4259, 0.0999, 0.7972], ["In", 0.735, 0.3215, 0.8232], ["O", 0.4978, 0.8535, 0.7038], ["O", 0.144, 0.1343, 0.8839], ["Nb", 0.7576, 0.9821, 0.5996], ["Nb", 0.5072, 0.7337, 0.5892], ["In", 0.9631, 0.9619, 0.7472], ["O", 0.5768, 0.8953, 0.7967], ["O", 0.7497, 0.7704, 0.6997], ["O", 0.6246, 0.8516, 0.6028], ["O", 0.5746, 0.6127, 0.5583], ["O", 0.4925, 0.4765, 0.4791], ["In", 0.9774, 0.5174, 0.8095], ["In", 0.309, 0.9835, 0.5375], ["O", 0.8703, 0.885, 0.6287], ["In", 0.2241, 0.6894, 0.536], ["O", 0.4299, 0.1286, 0.6203], ["In", 0.2546, 0.5982, 0.7481], ["O", 0.634, 0.6293, 0.438], ["O", 0.0271, 0.6677, 0.5349], ["O", 0.4631, 0.7698, 0.9554], ["O", 0.6372, 0.6347, 0.9866], ["In", 0.7661, 0.5168, 0.6379], ["O", 0.6756, 0.0402, 0.5454], ["O", 0.3897, 0.0851, 0.713], ["O", 0.0787, 0.796, 0.8732], ["O", 0.8786, 0.3656, 0.7795], ["O", 0.806, 0.7894, 0.4614], ["O", 0.8999, 0.1109, 0.4995], ["Nb", 0.1218, 0.9492, 0.9021], ["O", 0.4874, 0.4189, 0.6109], ["O", 0.1624, 0.6002, 0.8089], ["O", 0.2757, 0.9133, 0.6481], ["O", 0.1226, 0.6757, 0.7043], ["O", 0.0151, 0.3403, 0.5358], ["O", 0.2785, 0.6882, 0.8961], ["O", 0.9919, 0.3916, 0.6279], ["O", 0.7201, 0.9745, 0.8693], ["O", 0.0742, 0.6513, 0.6193], ["In", 0.4862, 0.3523, 0.9091], ["O", 0.7426, 0.7175, 0.8731], ["O", 0.6682, 0.3028, 0.5608], ["In", 0.7429, 0.7561, 0.8077], ["O", 0.4262, 0.6016, 0.7117], ["O", 0.6177, 0.0113, 0.4581], ["O", 0.5475, 0.2398, 0.9579], ["O", 0.7057, 0.2549, 0.4771], ["O", 0.1886, 0.1292, 0.545], ["O", 0.2267, 0.5004, 0.5504], ["O", 0.862, 0.8893, 0.98], ["In", 0.9866, 0.207, 0.6427], ["O", 0.9092, 0.1206, 0.5901], ["In", 0.4175, 0.9357, 0.757], ["O", 0.872, 0.8947, 0.5471], ["O", 0.3962, 0.8592, 0.4423], ["In", 0.7826, 0.3617, 0.7223], ["O", 0.4219, 0.6071, 0.8371], ["O", 0.3816, 0.6708, 0.6244], ["O", 0.857, 0.9116, 0.8002], ["Nb", 0.4465, 0.6799, 0.8915], ["O", 0.7696, 0.4555, 0.9549], ["O", 0.0096, 0.9255, 0.4686], ["In", 0.5856, 0.2507, 0.6223], ["O", 0.0873, 0.8694, 0.9534], ["O", 0.2615, 0.3119, 0.4636], ["O", 0.2588, 0.9433, 0.8595], ["O", 0.7131, 0.3483, 0.6616], ["O", 0.4996, 0.8363, 0.8764], ["O", 0.8737, 0.5358, 0.694], ["O", 0.8468, 0.5799, 0.586], ["In", 0.7766, 0.2577, 0.9354], ["In", 0.9983, 0.7345, 0.475], ["In", 0.2663, 0.4505, 0.8356], ["In", 0.7453, 0.5329, 0.8927], ["Nb", 0.4204, 0.4857, 0.6622], ["O", 0.1304, 0.1176, 0.4392], ["O", 0.8731, 0.2339, 0.8688], ["O", 0.6682, 0.3343, 0.8879], ["Nb", 0.316, 0.0753, 0.659], ["O", 0.1791, 0.5732, 0.9691], ["O", 0.875, 0.377, 0.4383], ["O", 0.1261, 0.127, 0.9834], ["O", 0.3719, 0.3892, 0.9787], ["O", 0.4137, 0.0507, 0.4882], ["In", 0.0884, 0.6091, 0.9119], ["O", 0.4217, 0.2755, 0.5365], ["O", 0.5366, 0.5416, 0.9116], ["O", 0.2904, 0.992, 0.9485], ["O", 0.4442, 0.3402, 0.6905], ["O", 0.1575, 0.876, 0.5516], ["In", 0.2242, 0.3132, 0.5261], ["In", 0.4731, 0.9532, 0.9303], ["In", 0.3127, 0.1305, 0.8517], ["O", 0.3619, 0.4385, 0.7762], ["In", 0.0636, 0.4917, 0.6769], ["In", 0.5369, 0.5149, 0.7901], ["O", 0.9942, 0.1226, 0.7852]]}, "structure_after_r2scan": {"lattice_angstrom": [[10.88, 0.0, 0.0], [0.0, 10.88, 0.0], [0.0, 0.0, 31.963]], "sites_fractional": [["Si", 0.034, 0.0138, 0.4228], ["Si", 0.2213, 0.2344, 0.4236], ["Si", 0.9672, 0.4724, 0.4226], ["Si", 0.2708, 0.7737, 0.4272], ["Si", 0.453, 0.0018, 0.4428], ["Si", 0.7656, 0.2678, 0.4251], ["Si", 0.5324, 0.5157, 0.4331], ["Si", 0.7345, 0.7251, 0.424], ["Si", 0.1159, 0.3724, 0.3814], ["Si", 0.3749, 0.1262, 0.3864], ["Si", 0.1341, 0.8728, 0.3802], ["Si", 0.3788, 0.6197, 0.3903], ["Si", 0.6251, 0.3776, 0.3842], ["Si", 0.8781, 0.1227, 0.3854], ["Si", 0.6353, 0.8809, 0.3887], ["Si", 0.8699, 0.6185, 0.3801], ["Si", 0.9965, 0.2465, 0.3393], ["Si", 0.2558, 0.0033, 0.3397], ["Si", 0.9997, 0.7485, 0.3404], ["Si", 0.2512, 0.5016, 0.3429], ["Si", 0.5005, 0.2497, 0.3422], ["Si", 0.7517, 0.0014, 0.3417], ["Si", 0.4979, 0.7533, 0.345], ["Si", 0.7446, 0.4967, 0.3385], ["Si", 0.125, 0.125, 0.2978], ["Si", 0.375, 0.375, 0.2978], ["Si", 0.125, 0.625, 0.2978], ["Si", 0.375, 0.875, 0.2978], ["Si", 0.625, 0.125, 0.2978], ["Si", 0.875, 0.375, 0.2978], ["Si", 0.625, 0.625, 0.2978], ["Si", 0.875, 0.875, 0.2978], ["Si", 0.0, 0.0, 0.2553], ["Si", 0.25, 0.25, 0.2553], ["Si", 0.0, 0.5, 0.2553], ["Si", 0.25, 0.75, 0.2553], ["Si", 0.5, 0.0, 0.2553], ["Si", 0.75, 0.25, 0.2553], ["Si", 0.5, 0.5, 0.2553], ["Si", 0.75, 0.75, 0.2553], ["Si", 0.125, 0.375, 0.2127], ["Si", 0.375, 0.125, 0.2127], ["Si", 0.125, 0.875, 0.2127], ["Si", 0.375, 0.625, 0.2127], ["Si", 0.625, 0.375, 0.2127], ["Si", 0.875, 0.125, 0.2127], ["Si", 0.625, 0.875, 0.2127], ["Si", 0.875, 0.625, 0.2127], ["Si", 0.0, 0.25, 0.1702], ["Si", 0.25, 0.0, 0.1702], ["Si", 0.0, 0.75, 0.1702], ["Si", 0.25, 0.5, 0.1702], ["Si", 0.5, 0.25, 0.1702], ["Si", 0.75, 0.0, 0.1702], ["Si", 0.5, 0.75, 0.1702], ["Si", 0.75, 0.5, 0.1702], ["Si", 0.125, 0.125, 0.1276], ["Si", 0.375, 0.375, 0.1276], ["Si", 0.125, 0.625, 0.1276], ["Si", 0.375, 0.875, 0.1276], ["Si", 0.625, 0.125, 0.1276], ["Si", 0.875, 0.375, 0.1276], ["Si", 0.625, 0.625, 0.1276], ["Si", 0.875, 0.875, 0.1276], ["Si", 0.9974, 0.999, 0.0827], ["Si", 0.2505, 0.2485, 0.0853], ["Si", 0.0013, 0.501, 0.0831], ["Si", 0.2492, 0.7514, 0.0837], ["Si", 0.4984, 0.0027, 0.0845], ["Si", 0.7479, 0.2543, 0.0854], ["Si", 0.4987, 0.5028, 0.087], ["Si", 0.7571, 0.7434, 0.0849], ["Si", 0.1327, 0.3757, 0.042], ["Si", 0.3766, 0.1296, 0.0406], ["Si", 0.1253, 0.8744, 0.0396], ["Si", 0.3785, 0.6237, 0.0429], ["Si", 0.624, 0.384, 0.0443], ["Si", 0.8806, 0.1451, 0.0413], ["Si", 0.6226, 0.8685, 0.0458], ["Si", 0.8877, 0.6314, 0.0381], ["Si", 0.0327, 0.234, 0.9987], ["Si", 0.2348, 0.0216, 0.9982], ["Si", 0.9854, 0.7842, 0.9879], ["Si", 0.2669, 0.4896, 0.0005], ["Si", 0.4782, 0.2857, 0.0024], ["Si", 0.7368, 0.9616, 0.9946], ["Si", 0.5264, 0.7214, 0.0014], ["Si", 0.7368, 0.52, 0.0017], ["O", 0.627, 0.6614, 0.7659], ["In", 0.9354, 0.7064, 0.7228], ["O", 0.1132, 0.4404, 0.7466], ["O", 0.3868, 0.3044, 0.8597], ["In", 0.0331, 0.5232, 0.576], ["In", 0.0492, 0.301, 0.8892], ["In", 0.5648, 0.2073, 0.5116], ["O", 0.296, 0.7927, 0.7734], ["O", 0.7026, 0.5028, 0.8298], ["In", 0.7824, 0.9829, 0.4886], ["O", 0.9683, 0.2741, 0.9538], ["In", 0.821, 0.8425, 0.9139], ["O", 0.264, 0.5067, 0.6582], ["O", 0.609, 0.5797, 0.6664], ["O", 0.1054, 0.3322, 0.8208], ["O", 0.1973, 0.7417, 0.4705], ["In", 0.8631, 0.2736, 0.5367], ["O", 0.6918, 0.1294, 0.8142], ["O", 0.9533, 0.9794, 0.8964], ["In", 0.2377, 0.766, 0.8348], ["Nb", 0.6004, 0.711, 0.7096], ["In", 0.2382, 0.7143, 0.6541], ["O", 0.9418, 0.6981, 0.9457], ["O", 0.3982, 0.8273, 0.5481], ["O", 0.9432, 0.4971, 0.8777], ["In", 0.9521, 0.7849, 0.5874], ["In", 0.4249, 0.2496, 0.7512], ["In", 0.4632, 0.4685, 0.5424], ["O", 0.4854, 0.0806, 0.8828], ["O", 0.7832, 0.1058, 1.0], ["O", 0.662, 0.1011, 0.6276], ["O", 0.9679, 0.2556, 0.709], ["Nb", 0.5895, 0.0089, 0.8383], ["Nb", 0.0712, 0.2642, 0.7641], ["In", 0.8802, 0.0574, 0.8395], ["O", 0.0194, 0.5536, 0.4603], ["O", 0.9021, 0.6566, 0.7843], ["O", 0.6642, 0.9542, 0.9502], ["O", 0.619, 0.3376, 0.7634], ["In", 0.0408, 0.0299, 0.5279], ["O", 0.1814, 0.4388, 0.8957], ["O", 0.1612, 0.1497, 0.6533], ["O", 0.2242, 0.2122, 0.7534], ["O", 0.427, 0.0918, 0.7978], ["In", 0.7401, 0.3121, 0.8251], ["O", 0.5095, 0.8505, 0.7056], ["O", 0.1479, 0.1285, 0.8877], ["Nb", 0.7575, 0.0019, 0.5941], ["Nb", 0.5128, 0.7531, 0.5837], ["In", 0.9687, 0.9507, 0.75], ["O", 0.576, 0.889, 0.797], ["O", 0.7595, 0.7601, 0.6998], ["O", 0.6419, 0.8565, 0.5963], ["O", 0.5694, 0.6223, 0.5547], ["O", 0.5055, 0.4517, 0.4776], ["In", 0.9839, 0.5079, 0.812], ["In", 0.3265, 0.0208, 0.5479], ["O", 0.8712, 0.9168, 0.6268], ["In", 0.222, 0.7177, 0.5371], ["O", 0.3866, 0.0676, 0.6089], ["In", 0.2613, 0.5974, 0.7523], ["O", 0.6322, 0.6281, 0.4414], ["O", 0.0265, 0.6858, 0.5343], ["O", 0.4727, 0.7681, 0.9561], ["O", 0.6413, 0.6314, 0.9885], ["In", 0.7855, 0.5278, 0.6429], ["O", 0.6749, 0.0521, 0.5384], ["O", 0.3964, 0.0851, 0.7097], ["O", 0.087, 0.7856, 0.8772], ["O", 0.8871, 0.3561, 0.7826], ["O", 0.8021, 0.7928, 0.4647], ["O", 0.9078, 0.1328, 0.497], ["Nb", 0.1236, 0.945, 0.905], ["O", 0.4945, 0.4247, 0.611], ["O", 0.169, 0.5944, 0.813], ["O", 0.2495, 0.9, 0.6652], ["O", 0.1264, 0.6606, 0.7058], ["O", 0.0277, 0.3714, 0.538], ["O", 0.292, 0.6814, 0.8977], ["O", 0.0143, 0.4036, 0.6292], ["O", 0.7223, 0.9612, 0.8706], ["O", 0.1093, 0.6822, 0.6091], ["In", 0.4905, 0.3478, 0.9108], ["O", 0.7398, 0.7101, 0.8773], ["O", 0.6822, 0.3186, 0.5527], ["In", 0.7497, 0.7453, 0.8117], ["O", 0.426, 0.6053, 0.7137], ["O", 0.602, 0.964, 0.4342], ["O", 0.5489, 0.2346, 0.9599], ["O", 0.6932, 0.2073, 0.4645], ["O", 0.186, 0.1475, 0.5396], ["O", 0.2707, 0.5245, 0.5442], ["O", 0.862, 0.8828, 0.9829], ["In", 0.9822, 0.2177, 0.6427], ["O", 0.892, 0.1492, 0.5903], ["In", 0.4183, 0.9335, 0.7557], ["O", 0.8787, 0.9196, 0.5452], ["O", 0.3768, 0.874, 0.4413], ["In", 0.7911, 0.3565, 0.7239], ["O", 0.4343, 0.605, 0.8374], ["O", 0.4151, 0.6897, 0.6273], ["O", 0.8578, 0.9038, 0.8018], ["Nb", 0.4582, 0.6768, 0.8917], ["O", 0.7715, 0.4486, 0.9576], ["O", 0.0002, 0.9326, 0.4654], ["In", 0.6184, 0.2787, 0.6146], ["O", 0.0867, 0.8683, 0.9559], ["O", 0.2681, 0.3126, 0.4625], ["O", 0.2574, 0.9398, 0.8615], ["O", 0.751, 0.3429, 0.6574], ["O", 0.5028, 0.8384, 0.8767], ["O", 0.888, 0.5279, 0.6991], ["O", 0.8619, 0.6122, 0.594], ["In", 0.7774, 0.2515, 0.9379], ["In", 0.9929, 0.7345, 0.4731], ["In", 0.2724, 0.4434, 0.8379], ["In", 0.7499, 0.524, 0.8948], ["Nb", 0.4353, 0.4884, 0.6645], ["O", 0.131, 0.1192, 0.4391], ["O", 0.8778, 0.2254, 0.871], ["O", 0.6718, 0.3286, 0.8897], ["Nb", 0.3017, 0.0576, 0.6593], ["O", 0.1823, 0.5704, 0.9704], ["O", 0.8674, 0.3708, 0.4417], ["O", 0.1298, 0.1249, 0.9856], ["O", 0.3747, 0.3862, 0.9809], ["O", 0.442, 0.0594, 0.4902], ["In", 0.092, 0.6053, 0.9136], ["O", 0.4134, 0.2834, 0.5416], ["O", 0.5418, 0.5369, 0.9136], ["O", 0.2944, 0.9873, 0.9513], ["O", 0.4484, 0.3443, 0.6921], ["O", 0.1671, 0.9019, 0.5513], ["In", 0.2182, 0.3297, 0.5234], ["In", 0.4764, 0.9513, 0.9319], ["In", 0.3136, 0.1256, 0.8524], ["O", 0.368, 0.4326, 0.7782], ["In", 0.0792, 0.4724, 0.6844], ["In", 0.5448, 0.5045, 0.792], ["O", 0.999, 0.1102, 0.7866]]}, "definitions": "The barrier for holes is the channel's valence edge less the insulator's, and that for electrons is the insulator's conduction edge less the channel's. By our own rule, the glass's valence edge passes over one filled level for every 20 anions, which in oxides usually puts it 0.2 to 0.7 eV under the highest, and with nitrogen can put it further. Its conduction edge passes over up to as many empty levels that are spread over fewer than ten atoms.", "notes_on_the_results": {"why_null": "Most of this design's stacks have no gap, so charge can cross their interfaces and pin the line-up. The mean barriers are left null, as are those of each stack with no gap."}, "run_times": ["r²SCAN and HSE06 on the channel's crystal in our DFT code (8 atoms): 26 s on 16 vCPUs (Intel Xeon).", "melt, quench and vibrations of the glass with PET-MAD, 6 runs (108 atoms): 2,076 to 2,560 s each on 4 vCPUs (AMD EPYC).", "r²SCAN relaxation of the glass in our DFT code, 6 runs (108 atoms): 312 to 765 s each on 16 vCPUs (AMD EPYC, Intel Xeon).", "levels of the glass in our DFT code, once with HSE06 and twice with dielectric-dependent PBE0, 6 runs (108 atoms): 258 to 495 s each on 16 vCPUs (AMD EPYC).", "melt and quench of the insulator on the channel with PET-MAD, 10 runs (228 atoms): 718 to 1,462 s each on 16 vCPUs (AMD EPYC, Intel Xeon).", "r²SCAN relaxation of the stack in our DFT code, 10 runs (228 atoms): 144 to 581 s each on 16 vCPUs (AMD EPYC, Intel Xeon)."]}